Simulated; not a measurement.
{"what": "Decomposition of CuO in the gas", "formula": "CuO", "about": "The first step by which one uncharged molecule falls into two, in the gas, which competes with atomic layer deposition. Routes of several steps, chains of radicals, reactions between molecules and those on surfaces weren't searched, and any of them can be far faster. The molecule is a precursor, a co-reactant or a possible by-product of a cycle that deposits a conductor, and may never have been made. Formulas show which atoms are joined, and no multiple bonds.", "method": {"program": "The DFT code, in Gaussian basis sets, with all electrons and scalar relativity (X2C), but for the values that are marked as in plane waves.", "search": "The learned potential OrbMol-v2 searched each species' shapes, conformers and spins. It also ranked the breaking of every bond outside a ring, and the usual eliminations, in which an atom or group moves through a ring of up to six to another that then leaves. It sought the saddles of up to six with low products. DFT followed the loss of each ligand from a metal, and what the potential found likeliest of the rest. Retro-ene steps, those that break two bonds of a ring, and most within one alkyl group weren't searched.", "structures": "The lowest few forms of each low spin, and the saddles, were relaxed in PBE0-D3(BJ), which also gave the harmonic vibrations. That used x2c-TZVPPall on C and H, and the energies' basis on other atoms.", "energies": "Single points on those structures, each with a search for lower electronic states, in x2c-TZVPPall (quadruple zeta from K on) with added diffuse functions, and with no counterpoise correction. Open shells are unrestricted, and so is a singlet where that lowers it. Each species has the spin that is lowest in ωB97M-V, which is the main method, and a saddle has the molecule's. ωB97M(2) is a double hybrid, which can fail badly for a partly filled d shell.", "CCSD(T)": "On restricted Hartree–Fock orbitals, in x2c-TZVPPall, plus MP2's change on going to x2c-QZVPPall with added diffuse functions. Hf to Hg instead have cc-pwCVTZ-PP and cc-pwCVQZ-PP, with core potentials. The valence is correlated, with any shells just under it. It isn't extrapolated to a complete basis.", "plane_waves": "Four functionals that are used on metals' surfaces are shown for comparison, and enter no rate. They are PAW single points on the same structures and spins, with 10 Å or more between periodic images, and cutoffs centred on 510 or 570 eV. RPBE has no dispersion, and optB88-vdW is close kin to rev-vdW-DF2, so their agreement shows little.", "thermal_terms": "An ideal gas of rigid rotors with unscaled harmonic vibrations, in one conformer. The entropy of modes under about 100 cm⁻¹ is damped by Grimme's formula. All the methods share these terms, and the spin–orbit shift.", "charges_and_bond_orders": "Intrinsic charges come from the DFT code's own form of intrinsic atomic orbitals, and bond orders are Wiberg–Mayer indices in similar orbitals.", "rates": "A channel with a saddle has transition-state theory's rate, with no tunnelling. One without is a rough ceiling, as no path was calculated: the equilibrium constant, times the rate at which its products would rejoin at every collision of hard spheres 5 Å across. That ceiling and kT/h cap every channel. A barrier to rejoining, a change of spin or the need to line up can make the real rate lower by powers of ten. Each is then slowed to 100 Pa of N2 by Lindemann and Hinshelwood's formula, with strong collisions and harmonic states. They're forward rates alone, and an error of 10 kJ/mol changes one 8-fold at 300 °C. The shared entropies' error can be tenfold too, and isn't in the spread."}, "check_against_measurements": "On 30 measured transition metals' bond enthalpies (nearly all to F, Cl or methyl, and none of them to Zr or Hf), ωB97M-V is off by a mean of 18 kJ/mol (4.8%), and passes the marks that were set beforehand. Those had too few cases like this molecule's fastest channel to check it. Against 5 measured rates of silanes' and aluminium alkyls' eliminations at high pressure, the rates were off by a mean factor of 18.1 in ωB97M-V, 19.8 in PBE0-D3(BJ) and 86.0 in r²SCAN-D4. As free-energy barriers, in ωB97M-V, 8 differences between them of over 0.2 eV (0.68 on average) were 29% off, and 100% had the right sign. So ωB97M-V missed our pass mark (tenfold, with differences under 50% off and 85% right in sign). No transition metal's rate was checked, nor the slowing at low pressure.", "searched": {"starts_of_the_molecule": 14, "channels_ranked_by_the_learned_potential": 1, "saddles_sought": 0, "saddles_that_it_found": 0}, "doubts": ["Some of these results are doubtful; see the notes after them."], "channels": [{"reaction": "CuO → Cu + O", "how": "a ligand leaves the metal", "products_less_the_molecule": {"enthalpy_at_298_K_kJ_per_mol": {"ωB97M-V": 283.5, "PBE0-D3(BJ)": 269.8, "r²SCAN-D4": 317.9, "ωB97M(2)": 283.6, "CCSD(T)": 274.1}, "agreement": "They agree on its sign, and span 48 kJ/mol, or 17% of ωB97M-V's.", "the_same_in_plane_waves": {"rev-vdW-DF2": 335.8, "r²SCAN+rVV10": 322.4, "optB88-vdW": 330.2, "RPBE": 311.7}, "spin–orbit_shift_within_those_kJ_per_mol (only degenerate radicals' and atoms' first-order lowering)": 0.6, "PBE0-D3(BJ)_entropy_at_298_K_and_1_bar_J_per_mol_K": 93}, "ceiling_on_the_forward_rate_at_300_°C": {"log10_per_s_in_100_Pa_of_N2": {"ωB97M-V": -18.7, "PBE0-D3(BJ)": -17.4, "r²SCAN-D4": -21.8, "ωB97M(2)": -18.7, "CCSD(T)": -17.8}, "in_ωB97M-V": {"at_high_pressure": {"log10_per_s": -10.9, "Arrhenius_energy_kJ_per_mol": 283, "log10_of_the_prefactor_per_s": 14.8}, "log10_of_the_share_of_10_Pa_of_this_reactant_that_this_step_alone_would_split_at_equilibrium": -8.5}}}], "these_channels_together": {"conditions": "10 Pa of the vapour in 100 Pa of N2. In ωB97M-V at 300 °C the fastest is CuO → Cu + O, which has only a ceiling. It's for single molecules, with no oligomer counted.", "fastest_of_them_at_300_°C": "the same in every method", "log10_of_the_ceiling_on_the_forward_rate_per_s": {"100 °C": {"ωB97M-V": -32.3, "PBE0-D3(BJ)": -30.3, "r²SCAN-D4": -37.1, "ωB97M(2)": -32.3, "CCSD(T)": -31.0}, "200 °C": {"ωB97M-V": -24.0, "PBE0-D3(BJ)": -22.5, "r²SCAN-D4": -27.8, "ωB97M(2)": -24.0, "CCSD(T)": -23.0}, "300 °C": {"ωB97M-V": -18.7, "PBE0-D3(BJ)": -17.4, "r²SCAN-D4": -21.8, "ωB97M(2)": -18.7, "CCSD(T)": -17.8}, "400 °C": {"ωB97M-V": -14.9, "PBE0-D3(BJ)": -13.8, "r²SCAN-D4": -17.6, "ωB97M(2)": -14.9, "CCSD(T)": -14.2}}, "spread_across_methods_in_powers_of_ten": {"100 °C": 6.7, "200 °C": 5.3, "300 °C": 4.4, "400 °C": 3.7}, "°C_at_which_the_ceiling_on_the_forward_rate_reaches_0.01_per_s": {"ωB97M-V": "over 800", "PBE0-D3(BJ)": "over 800", "r²SCAN-D4": "over 800", "ωB97M(2)": "over 800", "CCSD(T)": "over 800"}, "°C_at_which_CuO → Cu + O_alone_would_split_1%_of_10_Pa_of_its_reactant_at_equilibrium": {"ωB97M-V": "over 800", "PBE0-D3(BJ)": "over 800", "r²SCAN-D4": "over 800", "ωB97M(2)": "over 800", "CCSD(T)": "over 800"}}, "species": [{"species": "CuO", "spin_in_ωB97M-V": "doublet", "spins_relaxed_in_DFT": ["doublet", "quartet"], "in_PBE0-D3(BJ)": {"ligands": [{"ligand": "O", "count": 1, "distances_Å": {"Cu–O": [1.724]}, "summed_bond_order": 0.91, "intrinsic_charge_e": -0.66}], "centre's_charge_e": {"intrinsic": 0.66, "Bader": 0.6}, "dipole_moment_D": 4.55, "highest_filled_level_eV": -6.85, "orbital_gap_eV": 3.91, "zero_point_energy_kJ_per_mol": 3.8, "entropy_at_298_K_J_per_mol_K": 235, "atoms_Å": "Cu 0.000 0.000 0.000; O -0.850 -0.160 -1.491"}}, {"species": "Cu", "spin_in_ωB97M-V": "doublet", "spins_relaxed_in_DFT": ["doublet"]}, {"species": "O", "spin_in_ωB97M-V": "triplet", "other_low_spins'_electronic_energies_over_it_kJ_per_mol": {"broken-symmetry singlet": {"ωB97M-V": 85.8, "PBE0-D3(BJ)": 72.3, "r²SCAN-D4": 61.5, "ωB97M(2)": 87.5}}}], "relaxed_again_in_plane_waves": {"method": "From the same search, relaxed in rev-vdW-DF2 with the spin held, and with vibrations by finite differences. Its entropy is harmonic, at 1 bar, with softer modes raised to 50 cm⁻¹.", "species": [{"species": "CuO", "in_rev-vdW-DF2": {"spin": "doublet", "entropy_at_298_K_J_per_mol_K": 230, "wavenumbers_cm⁻¹_(imaginary_as_negative)": "703"}}]}, "notes_on_the_results": {"doubts": ["CCSD(T) is unsure for CuO, whose T1 diagnostic is 0.048.", "The DFT code warned of Cu in CCSD(T) (reference not lowest), so that method's value is less sure."]}, "run_times": ["search over shapes, conformers and spins, with the learned potential OrbMol-v2 (2 atoms): 12 s on 4 vCPUs (AMD EPYC).", "rev-vdW-DF2 relaxations and vibrations in plane waves, in the DFT code (2 atoms): 838 s on 8 vCPUs (Intel Xeon).", "single points in four functionals in plane waves, in the DFT code, 4 runs (1 to 2 atoms): 49 to 96 s each on 8 vCPUs (AMD EPYC, Intel Xeon).", "PBE0-D3(BJ) relaxations and vibrations, in the DFT code, 3 runs (1 to 2 atoms): 7 to 270 s each on 4 vCPUs (AMD EPYC, Intel Xeon).", "single points in four functionals, with PBE0's charges and bond orders, in the DFT code, 4 runs (1 to 2 atoms): 4 to 170 s each on 4 vCPUs (AMD EPYC, Intel Xeon).", "survey of the ways to fall apart, with the learned potential OrbMol-v2 (2 atoms): 12 s on 4 vCPUs (Intel Xeon).", "CCSD(T) in a triple-zeta basis, and MP2 in a quadruple-zeta one, in the DFT code, 4 runs (1 to 2 atoms): 3 to 125 s each on 4 vCPUs (AMD EPYC, Intel Xeon)."]}